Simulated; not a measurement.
{"series": "Ions by the loss of H from MH2(NEt2), in the gas", "what_changes": "the central atom, M", "about": "These values are gathered from the members' own records, and the series may have further members that aren't given here. A pair of members is compared in the methods that have both. The methods disagree on it if two put it in opposite orders, each by more than any stated margin, and it's otherwise too close to tell if one is within that margin. Signs are counted likewise. A percentage is null where the mean size is within the margin. Agreement between methods doesn't show that they're right.", "quantities": [{"quantity": "the threshold at 0 K of dissociative attachment, with the electron on what is lost, in eV", "methods_and_checks": ["A threshold is the least energy that an electron has to bring for the parts at rest, with no barrier or resonance calculated, and a negative one means that the step gives out energy. Single points in PySCF, in a triple-zeta basis with diffuse functions (quadruple zeta for CCSD(T)), on ωB97X-D3(BJ) structures, with a shared spin–orbit shift and, unless the value is vertical, zero-point energy. A member may never have been made. Each ion has the lowest form that any start reached. Other isomers weren't searched for, and may lie lower. Thresholds of attachment aren't checked against measurements."], "members": [{"member": "e⁻ + BH2(NEt2) → BH(NEt2) + H⁻", "ωB97M-V": 3.81, "PBE0-D3(BJ)": 3.75, "r²SCAN-D4": 3.61, "B2GP-PLYP-D3(BJ)": 3.94, "CCSD(T)": 3.8}, {"member": "e⁻ + AlH2(NEt2) → AlH(NEt2) + H⁻", "ωB97M-V": 2.97, "PBE0-D3(BJ)": 2.83, "r²SCAN-D4": 2.76, "B2GP-PLYP-D3(BJ)": 3.06, "CCSD(T)": 2.94}, {"member": "e⁻ + GaH2(NEt2) → GaH(NEt2) + H⁻", "ωB97M-V": 2.71, "PBE0-D3(BJ)": 2.74, "r²SCAN-D4": 2.66, "B2GP-PLYP-D3(BJ)": 2.9, "CCSD(T)": 2.78}, {"member": "e⁻ + InH2(NEt2) → InH(NEt2) + H⁻", "ωB97M-V": 2.31, "PBE0-D3(BJ)": 2.31, "r²SCAN-D4": 2.21, "B2GP-PLYP-D3(BJ)": 2.42, "CCSD(T)": 2.32}, {"member": "e⁻ + SiH2(NEt2) → SiH(NEt2) + H⁻", "ωB97M-V": 1.27, "PBE0-D3(BJ)": 1.63, "r²SCAN-D4": 1.67, "B2GP-PLYP-D3(BJ)": 1.61, "CCSD(T)": 1.37}, {"member": "e⁻ + PH2(NEt2) → PH(NEt2) + H⁻", "ωB97M-V": 2.34, "PBE0-D3(BJ)": 2.37, "r²SCAN-D4": 2.27, "B2GP-PLYP-D3(BJ)": 2.49, "CCSD(T)": 2.38}, {"member": "e⁻ + AsH2(NEt2) → AsH(NEt2) + H⁻", "ωB97M-V": 2.03, "PBE0-D3(BJ)": 2.11, "r²SCAN-D4": 2.01, "B2GP-PLYP-D3(BJ)": 2.2, "CCSD(T)": 2.1}, {"member": "e⁻ + SbH2(NEt2) → SbH(NEt2) + H⁻", "ωB97M-V": 1.85, "PBE0-D3(BJ)": 1.93, "r²SCAN-D4": 1.83, "B2GP-PLYP-D3(BJ)": 2.01, "CCSD(T)": 1.9}], "agreement": {"margin": 0.05, "all methods": {"on_each_member's_sign": {"agree": 8, "disagree": 0}, "on_each_pair's_order": {"agree": 27, "disagree": 0, "too_close_to_tell": 1}}, "PBE0-D3(BJ) against ωB97M-V": {"on_each_member's_sign": {"agree": 8, "disagree": 0}, "on_each_pair's_order": {"agree": 27, "disagree": 0, "too_close_to_tell": 1}, "mean_difference": 0.0475, "mean_absolute_difference_as_percent_of_the_mean_size": 4.0, "mean_absolute_difference_in_changes_between_members_as_percent_of_their_mean_size": 17.4}, "r²SCAN-D4 against ωB97M-V": {"on_each_member's_sign": {"agree": 8, "disagree": 0}, "on_each_pair's_order": {"agree": 27, "disagree": 0, "too_close_to_tell": 1}, "mean_difference": -0.0338, "mean_absolute_difference_as_percent_of_the_mean_size": 5.5, "mean_absolute_difference_in_changes_between_members_as_percent_of_their_mean_size": 21.3}, "B2GP-PLYP-D3(BJ) against ωB97M-V": {"on_each_member's_sign": {"agree": 8, "disagree": 0}, "on_each_pair's_order": {"agree": 27, "disagree": 0, "too_close_to_tell": 1}, "mean_difference": 0.168, "mean_absolute_difference_as_percent_of_the_mean_size": 6.9, "mean_absolute_difference_in_changes_between_members_as_percent_of_their_mean_size": 9.0}, "CCSD(T) against ωB97M-V": {"on_each_member's_sign": {"agree": 8, "disagree": 0}, "on_each_pair's_order": {"agree": 27, "disagree": 0, "too_close_to_tell": 1}, "mean_difference": 0.0375, "mean_absolute_difference_as_percent_of_the_mean_size": 2.0, "mean_absolute_difference_in_changes_between_members_as_percent_of_their_mean_size": 5.9}}}, {"quantity": "the threshold at 0 K of dissociative ionisation, in eV", "methods_and_checks": ["A threshold is the least energy that an electron has to bring for the parts at rest, with no barrier or resonance calculated, and a negative one means that the step gives out energy. Single points in PySCF, in a triple-zeta basis with diffuse functions (quadruple zeta for CCSD(T)), on ωB97X-D3(BJ) structures, with a shared spin–orbit shift and, unless the value is vertical, zero-point energy. A member may never have been made. Each ion has the lowest form that any start reached. Other isomers weren't searched for, and may lie lower. The check that follows covers only the members that are marked as within it. On 16 measured thresholds of dissociative ionisation (of halomethanes, three hydrides and three carbonyls), ωB97M-V is off by a mean of 0.25 eV (2.1%), which passes the limit of 3% that was set beforehand, as do its trends."], "members": [{"member": "e⁻ + BH2(NEt2) → BH(NEt2)⁺ + H + 2 e⁻", "ωB97M-V": 10.49, "PBE0-D3(BJ)": 10.46, "r²SCAN-D4": 10.48, "B2GP-PLYP-D3(BJ)": 10.45, "CCSD(T)": 10.59}, {"member": "e⁻ + AlH2(NEt2) → AlH(NEt2)⁺ + H + 2 e⁻", "ωB97M-V": 9.64, "PBE0-D3(BJ)": 9.53, "r²SCAN-D4": 9.62, "B2GP-PLYP-D3(BJ)": 9.64, "CCSD(T)": 9.76}, {"member": "e⁻ + InH2(NEt2) → InH(NEt2)⁺ + H + 2 e⁻", "ωB97M-V": 9.05, "PBE0-D3(BJ)": 8.88, "r²SCAN-D4": 8.93, "B2GP-PLYP-D3(BJ)": 8.9, "CCSD(T)": 9.06}, {"member": "e⁻ + SiH2(NEt2) → SiH(NEt2)⁺ + H + 2 e⁻", "ωB97M-V": 9.89, "PBE0-D3(BJ)": 9.86, "r²SCAN-D4": 9.88, "B2GP-PLYP-D3(BJ)": 9.82, "CCSD(T)": 9.96}, {"member": "e⁻ + PH2(NEt2) → PH(NEt2)⁺ + H + 2 e⁻", "ωB97M-V": 9.55, "PBE0-D3(BJ)": 9.54, "r²SCAN-D4": 9.53, "B2GP-PLYP-D3(BJ)": 9.44, "CCSD(T)": 9.54}, {"member": "e⁻ + AsH2(NEt2) → AsH(NEt2)⁺ + H + 2 e⁻", "ωB97M-V": 9.38, "PBE0-D3(BJ)": 9.31, "r²SCAN-D4": 9.3, "B2GP-PLYP-D3(BJ)": 9.19, "CCSD(T)": 9.32}, {"member": "e⁻ + SbH2(NEt2) → SbH(NEt2)⁺ + H + 2 e⁻", "ωB97M-V": 9.23, "PBE0-D3(BJ)": 9.09, "r²SCAN-D4": 9.08, "B2GP-PLYP-D3(BJ)": 8.97, "CCSD(T)": 9.11}], "agreement": {"margin": 0.05, "all methods": {"on_each_member's_sign": {"agree": 7, "disagree": 0}, "on_each_pair's_order": {"agree": 19, "disagree": 0, "too_close_to_tell": 2}}, "PBE0-D3(BJ) against ωB97M-V": {"on_each_member's_sign": {"agree": 7, "disagree": 0}, "on_each_pair's_order": {"agree": 20, "disagree": 0, "too_close_to_tell": 1}, "mean_difference": -0.08, "mean_absolute_difference_as_percent_of_the_mean_size": 0.8, "mean_absolute_difference_in_changes_between_members_as_percent_of_their_mean_size": 13.2}, "r²SCAN-D4 against ωB97M-V": {"on_each_member's_sign": {"agree": 7, "disagree": 0}, "on_each_pair's_order": {"agree": 21, "disagree": 0}, "mean_difference": -0.0586, "mean_absolute_difference_as_percent_of_the_mean_size": 0.6, "mean_absolute_difference_in_changes_between_members_as_percent_of_their_mean_size": 11.9}, "B2GP-PLYP-D3(BJ) against ωB97M-V": {"on_each_member's_sign": {"agree": 7, "disagree": 0}, "on_each_pair's_order": {"agree": 21, "disagree": 0}, "mean_difference": -0.117, "mean_absolute_difference_as_percent_of_the_mean_size": 1.2, "mean_absolute_difference_in_changes_between_members_as_percent_of_their_mean_size": 19.7}, "CCSD(T) against ωB97M-V": {"on_each_member's_sign": {"agree": 7, "disagree": 0}, "on_each_pair's_order": {"agree": 20, "disagree": 0, "too_close_to_tell": 1}, "mean_difference": 0.0157, "mean_absolute_difference_as_percent_of_the_mean_size": 0.7, "mean_absolute_difference_in_changes_between_members_as_percent_of_their_mean_size": 19.0}}}, {"quantity": "the threshold at 0 K of dissociative attachment, with the electron on what remains, in eV", "methods_and_checks": ["A threshold is the least energy that an electron has to bring for the parts at rest, with no barrier or resonance calculated, and a negative one means that the step gives out energy. Single points in PySCF, in a triple-zeta basis with diffuse functions (quadruple zeta for CCSD(T)), on ωB97X-D3(BJ) structures, with a shared spin–orbit shift and, unless the value is vertical, zero-point energy. A member may never have been made. Each ion has the lowest form that any start reached. Other isomers weren't searched for, and may lie lower. Thresholds of attachment aren't checked against measurements."], "members": [{"member": "e⁻ + BH2(NEt2) → BH(NEt2)⁻ + H", "ωB97M-V": 4.58, "PBE0-D3(BJ)": 4.54, "r²SCAN-D4": 4.52, "B2GP-PLYP-D3(BJ)": 4.64, "CCSD(T)": 4.53}, {"member": "e⁻ + AlH2(NEt2) → AlH(NEt2)⁻ + H", "ωB97M-V": 2.56, "PBE0-D3(BJ)": 2.43, "r²SCAN-D4": 2.52, "B2GP-PLYP-D3(BJ)": 2.59, "CCSD(T)": 2.51}, {"member": "e⁻ + InH2(NEt2) → InH(NEt2)⁻ + H", "ωB97M-V": 1.41, "PBE0-D3(BJ)": 1.31, "r²SCAN-D4": 1.31, "B2GP-PLYP-D3(BJ)": 1.31, "CCSD(T)": 1.34}, {"member": "e⁻ + SiH2(NEt2) → SiH(NEt2)⁻ + H", "ωB97M-V": 2.03, "PBE0-D3(BJ)": 2.01, "r²SCAN-D4": 2.06, "B2GP-PLYP-D3(BJ)": 2.1, "CCSD(T)": 2.02}, {"member": "e⁻ + PH2(NEt2) → PH(NEt2)⁻ + H", "ωB97M-V": 2.36, "PBE0-D3(BJ)": 2.31, "r²SCAN-D4": 2.3, "B2GP-PLYP-D3(BJ)": 2.35, "CCSD(T)": 2.32}, {"member": "e⁻ + AsH2(NEt2) → AsH(NEt2)⁻ + H", "ωB97M-V": 1.85, "PBE0-D3(BJ)": 1.82, "r²SCAN-D4": 1.83, "B2GP-PLYP-D3(BJ)": 1.84, "CCSD(T)": 1.83}, {"member": "e⁻ + SbH2(NEt2) → SbH(NEt2)⁻ + H", "ωB97M-V": 1.49, "PBE0-D3(BJ)": 1.47, "r²SCAN-D4": 1.49, "B2GP-PLYP-D3(BJ)": 1.49, "CCSD(T)": 1.46}], "agreement": {"margin": 0.05, "all methods": {"on_each_member's_sign": {"agree": 7, "disagree": 0}, "on_each_pair's_order": {"agree": 21, "disagree": 0}}, "PBE0-D3(BJ) against ωB97M-V": {"on_each_member's_sign": {"agree": 7, "disagree": 0}, "on_each_pair's_order": {"agree": 21, "disagree": 0}, "mean_difference": -0.0557, "mean_absolute_difference_as_percent_of_the_mean_size": 2.4, "mean_absolute_difference_in_changes_between_members_as_percent_of_their_mean_size": 4.2}, "r²SCAN-D4 against ωB97M-V": {"on_each_member's_sign": {"agree": 7, "disagree": 0}, "on_each_pair's_order": {"agree": 21, "disagree": 0}, "mean_difference": -0.0357, "mean_absolute_difference_as_percent_of_the_mean_size": 1.9, "mean_absolute_difference_in_changes_between_members_as_percent_of_their_mean_size": 4.5}, "B2GP-PLYP-D3(BJ) against ωB97M-V": {"on_each_member's_sign": {"agree": 7, "disagree": 0}, "on_each_pair's_order": {"agree": 21, "disagree": 0}, "mean_difference": 0.00571, "mean_absolute_difference_as_percent_of_the_mean_size": 1.7, "mean_absolute_difference_in_changes_between_members_as_percent_of_their_mean_size": 5.7}, "CCSD(T) against ωB97M-V": {"on_each_member's_sign": {"agree": 7, "disagree": 0}, "on_each_pair's_order": {"agree": 21, "disagree": 0}, "mean_difference": -0.0386, "mean_absolute_difference_as_percent_of_the_mean_size": 1.7, "mean_absolute_difference_in_changes_between_members_as_percent_of_their_mean_size": 2.1}}}]}